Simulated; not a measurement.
{"formula": "Cu6OF11", "space_group": "P1", "property": "refractive index and optical absorption", "method": {"name": "r²SCAN by independent particles, moved to HSE06's gap, without excitons, local fields, phonons or spin–orbit coupling", "program": "dft", "known_error": "We have no test on magnets, and in our tests on 54 other crystals with direct gaps over 1.2 eV, it missed the refractive index measured below the gap by 3% on average."}, "notes": ["HSE06 can hold up moments and open a false gap in a compound of more than divalent copper that is really a metal.", "The onsets share the error of HSE06's gap. In our tests on nine magnetic oxides of copper, HSE06's gap was always wider than the measured one, by 1.4 eV on average.", "Coordinates of k are in the reciprocal axes of the conventional cell.", "The remaining notes are on the crystal's structure and ground state.", "r²SCAN can choose the wrong magnetic order, or give one to a crystal that really has none."], "caution": "Some of these results are doubtful; see the notes after them.", "structure": {"cell": {"a": 3.218, "b": 6.539, "c": 10.141, "alpha": 71.06, "beta": 84.96, "gamma": 84.87}, "sites": [["Cu", "1a", 0, 0, 0], ["Cu", "1a", 0.02, 0.3378, 0.329], ["Cu", "1a", 0.0201, 0.6614, 0.6825], ["Cu", "1a", 0.4889, 0.5051, 0.9881], ["Cu", "1a", 0.5131, 0.1687, 0.6657], ["Cu", "1a", 0.5297, 0.8339, 0.3385], ["O", "1a", 0.5074, 0.6123, 0.7985], ["F", "1a", 0.0341, 0.7054, 0.0031], ["F", "1a", 0.0576, 0.3751, 0.6683], ["F", "1a", 0.0697, 0.039, 0.3405], ["F", "1a", 0.4604, 0.0615, 0.864], ["F", "1a", 0.4696, 0.3986, 0.1882], ["F", "1a", 0.5162, 0.7308, 0.5372], ["F", "1a", 0.5484, 0.9385, 0.1396], ["F", "1a", 0.5635, 0.2774, 0.4672], ["F", "1a", 0.9469, 0.2978, 0.9908], ["F", "1a", 0.9736, 0.9658, 0.6632], ["F", "1a", 0.9863, 0.6307, 0.3294]], "relaxed_in": "r²SCAN", "starting_structure": "a calculated one from the Materials Project"}, "values": {"refractive_index_at_long_wavelengths": 2.07, "electronic_permittivity": 4.27, "refractive_index_at_589_nm": 1.92, "refractive_index_at_589_nm_by_polarisation": {"at 24° from c": 1.51, "at 30° from a": 2.04, "at 23° from b": 2.28}, "birefringence_at_long_wavelengths": 0.388, "birefringence_at_589_nm": 0.762, "abbe_number": null, "onset_of_direct_absorption_at_1_per_μm_eV": 1.75, "onset_above_band_gap_eV": 0.07, "onset_of_direct_absorption_at_10_per_μm_eV": 1.81, "direct_absorption_at_589_nm_per_μm": 11, "efficiency_of_an_ideal_solar_cell_0.5_μm_thick_by_direct_absorption_percent": 26.6}, "ground_state": {"method": "r²SCAN", "program": "dft", "energy_above_hull_meV_per_atom": 40, "magnetic_order": "ferrimagnetic", "kind_of_order_is_decided_in_this_method": false}, "notes_on_the_results": {"notes": ["Every transition is moved up by 1.27 eV, which makes the least direct gap 1.75 eV, as in HSE06. The band gap in HSE06 is 1.68 eV, and without phonons nothing is absorbed between the two. The calculated cell is nearly 3 copies of a smaller one, whose bands it folds together, so the least direct gap here may be an indirect gap of that smaller cell.", "The transition across r²SCAN's least direct gap, at the zone-boundary point k = (0.5, 0, 0.5) in this cell's folded zone, is forbidden or nearly so: its Kane energy 2|p|²/m is under 0.01 eV. No transition at that point up to 3.0 eV higher has a mean Kane energy of 1 eV. But absorption is strong just above that gap, so the transition across the least direct gap doesn't describe the edge.", "The polarisations' onsets lie close together: their spread, from where one reaches 1 per μm to where all do, is 0.06 eV.", "Up to 9 eV, the mean ε₂, smoothed by 0.1 eV, has 5 peaks, of which the lowest in energy and the most prominent are 3.7 at 1.9 eV, 3.8 at 2.5 eV, 3.3 at 2.9 eV and 3.2 at 3.9 eV.", "Light of 589 nm lies above the direct gap, so the index there is the real part of a complex one, which we haven't tested and which can change fast with the wavelength. The mean index doesn't rise from 656 nm to 486, where it is 2.55 and 1.67, so it has no Abbe number.", "Sunlight (AM1.5G) offers 22.9 mA/cm² above the band gap of 1.68 eV, of which a film 500 nm thick on a mirror, with no reflection at its front, absorbs 20.9 by direct transitions. With only the radiative loss of a perfect absorber with that gap, a film's efficiency would be 26.6%. That is as uncertain as the absorption near the edge.", "The shift exceeds the gap that it corrects, so the strength of the absorption near the edge is uncertain. Where that absorption is strong, the index is uncertain too, even at long wavelengths. In a magnet one shift for all transitions is crude, and those within an ion's own shell, which colour many such crystals, are missing.", "The remaining notes are on the crystal's structure and ground state.", "The magnetic order is undecided, since the lowest states are too close to rank with confidence.", "Without a U, the gap in r²SCAN of a compound with moments on an open d shell can be several times too narrow."]}, "run_times": {"this_property": ["HSE06 single point with band energies (18 atoms, 36 k-points, bands at 8 k-points, spin-polarised): 1.8 min on 16 vCPUs (AMD EPYC).", "r²SCAN single point with independent-particle optics (18 atoms, 216 k-points, 147 bands, k·p interpolation between the k-points, spin-polarised): 2.0 min on 16 vCPUs (AMD EPYC).", "r²SCAN single point with independent-particle optics (18 atoms, 216 k-points, 1 k-point for the optics, 21 empty bands, spin-polarised): 3.5 min on 16 vCPUs (AMD EPYC).", "Together these used 2.0 vCPU-hours."]}}